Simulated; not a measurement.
{"formula": "Ba4Zr3TiO12", "space_group": "P4/mmm", "property": "core-level binding energy in X-ray photoemission", "of": {"line": "Ba 3d5/2"}, "method": {"name": "HSE06 without the valence electrons' spin–orbit coupling, with a core electron taken out of one atom in a supercell of 80 atoms, and the valence electrons relaxed (ΔSCF)", "program": "dft", "known_error": "In our tests without moments, this calculation in HSE06 put 15 measured lines of elements past Ti too low by 0.4 to 2.8 eV, and in our runs it put the 3d lines of Ba and Cs about 5 eV below estimates that add r²SCAN's shift to the metal's measured line, so only differences between one element's crystals should be set against measurements."}, "notes": ["The hole leaves the supercell charged. The DFT code adds 0.33 eV for its periodic images, with the electrons' permittivity of 4.8 that it gives in r²SCAN.", "Counted from the valence band's top, an energy tells as much of that top as of the atom's charge, and a spectrum that is counted from the Fermi level would lie higher.", "The sites of Ba are numbered as the structure lists them, and a value without a site is the mean over its atoms.", "The energies are the calculation's own, with no measured line to set their scale. In the supercell, the DFT code's search for a lower state of the electrons was off. Satellites, vibrations and surfaces are left out.", "The remaining notes are on the crystal's structure and ground state.", "The gap in r²SCAN is typically 20 to 30% too narrow, by our tests."], "values": {"binding_energy_from_the_valence_band_top_eV": 773.12, "binding_energy_from_the_valence_band_top_by_site_eV": {"Ba1": 773.3, "Ba2": 772.94}, "counted_from": "the valence band's top"}, "structure": {"cell": {"a": 4.165, "c": 16.566}, "sites": [["Ba", "2g", 0, 0, 0.1278], ["Ba", "2g", 0, 0, 0.3831], ["Zr", "1c", 0.5, 0.5, 0], ["Zr", "2h", 0.5, 0.5, 0.2546], ["Ti", "1d", 0.5, 0.5, 0.5], ["O", "2e", 0, 0.5, 0.5], ["O", "2f", 0, 0.5, 0], ["O", "2h", 0.5, 0.5, 0.1276], ["O", "2h", 0.5, 0.5, 0.3836], ["O", "4i", 0, 0.5, 0.2544]], "relaxed_in": "r²SCAN", "starting_structure": "a calculated one from the Materials Project"}, "ground_state": {"method": "r²SCAN", "program": "dft", "energy_above_hull_meV_per_atom": 12, "magnetic_order": "none"}, "notes_on_the_results": {"notes": ["The same calculation in plain r²SCAN gives a mean of 776.73 eV. Part of that difference is the core's own, and alike in all of the element's crystals."]}, "run_times": {"this_property": ["HSE06 single point (20 atoms, 16 k-points): 12 s on 16 vCPUs (AMD EPYC).", "r²SCAN DFPT permittivity and Born charges with their ground state (20 atoms, 64 k-points, further k-points of its own for the field's response): 25 s on 16 vCPUs (AMD EPYC).", "pydefect, image-charge correction: 1 s on 4 vCPUs (Intel Xeon).", "HSE06 ΔSCF core-level binding energy from a ground state and a spin-polarised core-hole run, 2 runs (80 atoms, 4 k-points): 15 to 21 min each on 32 vCPUs (AMD EPYC).", "r²SCAN single point (20 atoms, 16 k-points): 8 s on 4 vCPUs (AMD EPYC).", "r²SCAN ΔSCF core-level binding energy from a ground state and a spin-polarised core-hole run, 2 runs (80 atoms, 4 k-points): 70 s to 1.7 min each on 16 vCPUs (AMD EPYC).", "Together these used 20 vCPU-hours."]}}